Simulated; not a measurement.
{"formula": "MgGa2Se4", "space_group": "I-4", "property": "lattice thermal conductivity", "of": {"temperature_K": 600}, "method": {"name": "the phonons' Boltzmann equation with three-phonon, four-phonon and isotope scattering, and wave-like tunnelling between branches, on forces from r²SCAN+rVV10", "program": "The DFT code, phono3py 4.13 and FourPhonon 1.3, with our own scripts for the force constants", "known_error": "In our test of r²SCAN near 300 K on 44 crystals that are bonded in three dimensions, it lay typically 13% above single crystals' measured values and 50% above polycrystals', and one in ten was off by a factor of 2."}, "notes": ["The crystal is taken as perfectly ordered, and any mixing of its elements on one kind of site, as in a solid solution, would usually lower the conductivity, and greatly if their masses differ widely.", "The conductivity is a mean over directions, for the perfect lattice as it is at 0 K, whether or not that survives to this temperature.", "The force constants were fitted to the forces in 206 randomly displaced supercells, with Born charges found by perturbation theory with r²SCAN.", "The strongest bonds set the cubic forces' share, which says little of a loosely held atom.", "The carriers' medians are weighted by the heat that each mode carries, and that of the free path needn't be the product of the other two. These medians follow whichever modes still carry the heat, so more scattering can raise them.", "Branches are counted from the lowest at each wavevector.", "The phonons' mesh has 1,694 wavevectors, and a listed mode's share of the heat is that of all its equivalent wavevectors together. The modes nearest Γ also stand for the longer waves that the mesh misses, so their shares, and those of the lowest frequencies, depend on the mesh.", "Tunnelling between branches is in the conductivity, and is left out of the shares of the heat and of the medians.", "An element's sites are numbered in the order in which the structure lists them.", "Wavevectors q are in the reciprocal axes of the conventional cell.", "The remaining notes are on the crystal's structure and ground state.", "The gap in r²SCAN+rVV10 is typically 20 to 30% too narrow, by our tests."], "caution": "The crystal's structure or ground state is in some doubt; see the notes after the results.", "structure": {"cell": {"a": 5.719, "c": 10.741}, "sites": [["Mg", "2a", 0, 0, 0], ["Ga", "2b", 0, 0, 0.5], ["Ga", "2c", 0, 0.5, 0.25], ["Se", "8g", 0.2308, 0.2445, 0.6357]], "relaxed_in": "r²SCAN+rVV10", "starting_structure": "a calculated one, made by putting other elements into a structure from the Materials Project or the Crystallography Open Database and relaxing it with the learned potential PET-OMat"}, "values": {"conductivity_W_per_m_K": 3.1, "conductivity_by_axis_W_per_m_K": {"a": 2.7, "b": 2.7, "c": 4.0}, "isotopically_pure_conductivity_W_per_m_K": 3.2, "conductivity_in_100_nm_grains_W_per_m_K": 2.1, "conductivity_by_axis_within_one_100_nm_grain_W_per_m_K": {"a": 1.8, "b": 1.8, "c": 2.7}, "frequency_below_which_heat_is_carried_in_100_nm_grains_cm-1": {"50%": 46, "90%": 97}, "percent_of_heat_by_the_lowest_three_branches_in_100_nm_grains": 78, "lattice_thermal_diffusivity_mm2_per_s": 1.9, "isochoric_heat_capacity_MJ_per_m3_K": 1.62, "heat_carriers": {"median_free_path_nm": 38, "median_speed_km_per_s": 2.1, "median_lifetime_ps": 16, "percent_of_heat_capacity_that_carries_half_the_heat": 1.2}, "frequency_below_which_heat_is_carried_cm-1": {"50%": 39, "90%": 89}, "percent_of_heat_by_frequency_cm-1": {"0 to 20": 20, "20 to 40": 31, "40 to 60": 28, "60 to 80": 8, "80 to 100": 7, "100 to 120": 3, "over 120": 3}, "percent_of_heat_by_branch": {"1": 33, "2": 28, "3": 24, "4": 2, "5": 2, "6": 3, "7 to 21": 9}, "modes_that_carry_the_most_heat": [{"branch": 3, "at": "q = (1/11, 0, 1/7)", "equivalent_wavevectors": 8, "frequency_cm-1": 28, "speed_km_per_s": 3.9, "lifetime_ps": 31, "percent_of_heat": 2.8}, {"branch": 3, "at": "q = (1/11, 0, 0)", "equivalent_wavevectors": 4, "frequency_cm-1": 19, "speed_km_per_s": 3.4, "lifetime_ps": 60, "percent_of_heat": 2.6}, {"branch": 1, "at": "q = (1/11, 0, 0)", "equivalent_wavevectors": 4, "frequency_cm-1": 12, "speed_km_per_s": 2.2, "lifetime_ps": 140, "percent_of_heat": 2.5}, {"branch": 2, "at": "q = (1/11, 0, 0)", "equivalent_wavevectors": 4, "frequency_cm-1": 14, "speed_km_per_s": 2.6, "lifetime_ps": 82, "percent_of_heat": 2.1}, {"branch": 2, "at": "q = (1/11, 0, 1/7)", "equivalent_wavevectors": 8, "frequency_cm-1": 18, "speed_km_per_s": 2.6, "lifetime_ps": 50, "percent_of_heat": 2.0}, {"branch": 1, "at": "q = (1/11, 0, 1/7)", "equivalent_wavevectors": 8, "frequency_cm-1": 11, "speed_km_per_s": 1.7, "lifetime_ps": 110, "percent_of_heat": 1.9}, {"branch": 3, "at": "q = (0, 0, 1/7)", "equivalent_wavevectors": 2, "frequency_cm-1": 16, "speed_km_per_s": 3.6, "lifetime_ps": 95, "percent_of_heat": 1.7}, {"branch": 1, "at": "q = (1/11, 0, 2/7)", "equivalent_wavevectors": 8, "frequency_cm-1": 19, "speed_km_per_s": 2.5, "lifetime_ps": 53, "percent_of_heat": 1.5}], "heat_capacity_weighted_anharmonic_linewidth_percent_of_frequency": 1.9, "cubic_forces_at_classical_thermal_displacements_percent_of_harmonic": 26, "four_phonon_percent_of_heat_carrying_phonons_scattering": 14, "tunnelling_percent_of_conductivity": 3}, "ground_state": {"method": "r²SCAN+rVV10", "program": "dft", "energy_above_hull_meV_per_atom": 0, "magnetic_order": "none"}, "notes_on_the_results": {"notes": ["The conductivity would be 17% higher without four-phonon scattering, and 1% lower in the relaxation-time approximation.", "Our own correction for the longest sound waves, which phono3py's mesh samples poorly, gives 9% of the conductivity.", "The grains' walls are taken to scatter every phonon. The conductivity in grains includes 0.10 W/(m K) of tunnelling, which was calculated again with the walls' scattering added to the modes' widths. The values by axis within one grain include tunnelling.", "Tunnelling isn't calculated again for the mean values without four-phonon scattering and with one isotope of each element, but is held at 0.10 W/(m K).", "By the fitted force constants, the lowest optical mode at Γ is 81 cm⁻¹, moving the atoms mostly perpendicular to c, with 76% of its kinetic energy on Se and 16% on Ga; and the lowest mode of the waves that double the cell, at q = (1/2, 0, 1/2), is 44 cm⁻¹, with 62% of its kinetic energy on Se and 34% on Ga (19% on Ga2 and 15% on Ga1). A mode can be low because its atoms are heavy, so these shares needn't show which atom is held most loosely.", "A separate calculation of its harmonic spectrum, by frozen waves, found no imaginary mode at its own wavevectors.", "The remaining notes are on the crystal's structure and ground state.", "Learned potentials relaxed some other structures of this formula and put them higher, and DFT didn't calculate them, so one may still be lower."]}, "run_times": {"this_property": ["Drawing of randomly displaced supercells: 1 s on 4 vCPUs (AMD EPYC).", "r²SCAN+rVV10 single point, 140 runs: from 4 s (35 atoms, 6 k-points) to 14 s (35 atoms, 12 k-points) on 16 vCPUs (AMD EPYC), summing to 23 min.", "r²SCAN+rVV10 single point, 70 runs: from 13 s (21 atoms, 9 k-points) to 26 s (28 atoms, 9 k-points) on 4 vCPUs (AMD EPYC), summing to 21 min.", "r²SCAN DFPT permittivity and Born charges with their ground state (7 atoms, 5×5×5 k-mesh, further k-points of its own for the field's response): 78 s on 4 vCPUs (Intel Xeon Platinum 8488C).", "phono3py and FourPhonon, phonon Boltzmann transport with three-phonon scattering and randomly sampled four-phonon processes, after a fit of force constants to given forces (7 atoms, 1,694 three-phonon q-points): 4.4 min on 16 vCPUs (Intel Xeon).", "Together these used 8.9 vCPU-hours."]}}